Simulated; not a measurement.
{"formula": "Na4SnO3", "space_group": "Cc", "property": "Bader charges", "method": {"name": "r²SCAN, with Bader's analysis of the density", "program": "our DFT code", "known_error": "In our tests on over 100 crystals, our DFT code's and VASP's mean charges of an element differed by 0.01 e in the median, and by about 0.3 e at most, in perchlorates, where our DFT code's match a calculation with all the electrons."}, "notes": ["A Bader charge is not an oxidation state: in a salt it's usually smaller, and in an alloy it also counts how the atoms share the space.", "Our own script averages the atoms' charges, and gives any maximum of the density on a bond between two like atoms of a non-metal or metalloid to those atoms.", "The values leave out spin–orbit coupling.", "The remaining notes are on the crystal's structure and ground state.", "The gap in r²SCAN is typically 20 to 30% too narrow, by our tests."], "structure": {"cell": {"a": 5.785, "b": 16.627, "c": 5.852, "beta": 110.08}, "sites": [["Na", "4a", 0, 0.0338, 0], ["Na", "4a", 0.017, 0.4565, 0.0328], ["Na", "4a", 0.0184, 0.2467, 0.0049], ["Na", "4a", 0.4681, 0.3591, 0.0601], ["Sn", "4a", 0.0209, 0.3574, 0.5039], ["O", "4a", 0.222, 0.3396, 0.283], ["O", "4a", 0.2541, 0.4343, 0.7408], ["O", "4a", 0.2773, 0.0623, 0.7907]], "relaxed_in": "r²SCAN", "starting_structure": "a calculated one from the Materials Project"}, "values": {"mean_charges_e": {"Na": 0.85, "Sn": 1.02, "O": -1.47}, "mean_basin_volumes_Å3": {"Na": 9.7, "Sn": 33.3, "O": 20.1}}, "ground_state": {"method": "r²SCAN", "program": "our DFT code", "energy_above_hull_meV_per_atom": 0, "magnetic_order": "none"}, "run_times": {"this_property": ["Our DFT code, r²SCAN single point with Bader charges (16 atoms, 162 k-points): 13 s on 16 vCPUs (AMD EPYC)."]}}